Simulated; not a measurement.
{"formula": "NdScO3", "space_group": "Pnma", "property": "the electronic and static permittivities, Born charges and optical vibrations at Γ", "method": {"name": "the dielectric response, starting from the crystal as relaxed in r²SCAN+D3", "program": "our DFT code", "run_in": "r²SCAN+D3", "as_run": ["Our DFT code calculated the response to a field and the vibrations at Γ by perturbation theory in r²SCAN+D3, for the relaxed crystal."], "by_quantity": ["birefringence: r²SCAN+D3, of the electrons alone, at long wavelengths; in size", "refractive index: r²SCAN+D3, of the electrons alone, at long wavelengths"], "in_general": "Perturbation theory gives the electronic permittivity and, except in most magnets, the Born charges. Where it can't take the ground state's functional, another stands in. Harmonic vibrations give the ions' part. Against measurements, r²SCAN's electronic permittivity was typically 5% off (HSE06's 2%), at worst 31% high or 66% low, and the top frequency 3%. Across 120 crystals, r²SCAN's static permittivity was typically 4% off below 20, and 21% above. Our DFT code gives the electrons' response and force constants. A repeat uses VASP. Our own scripts take slopes where runs give only forces or Berry phases, impose symmetry and sum rules, find the modes, and apply Gonze and Lee's formulas.", "caveats": ["Our PAW files hold the 4f electrons of Nd in the core, as those of a trivalent ion, so its 4f moments and levels are left out unless a method treats that shell by name."]}, "notes": ["Our DFT code calculated the response to a field and the vibrations at Γ by perturbation theory in r²SCAN+D3, for the relaxed crystal."], "values": {"electronic_permittivity": 4.53, "static_permittivity": 23.1, "refractive_index": 2.129, "birefringence": 0.055, "lowest_optical_vibration_at_Γ_in_cm⁻¹": 93, "highest_vibration_at_Γ_without_the_longitudinal_shift_in_cm⁻¹": 678, "highest_vibration_at_Γ_with_the_longitudinal_shift_in_cm⁻¹": 678}, "structure": {"cell": {"a": 5.784, "b": 7.992, "c": 5.564}, "sites": [["Nd", "4c", 0.0564, 0.25, 0.4846], ["Sc", "4a", 0, 0, 0], ["O", "4c", 0.4608, 0.25, 0.6078], ["O", "8d", 0.2001, 0.5569, 0.6988]], "relaxed_in": "r²SCAN+D3", "starting_structure": "a measured one from the Crystallography Open Database"}, "notes_on_the_results": {"notes": ["Electronic permittivity ε∞, with the ions held: 4.58 along a, 4.40 along b and 4.63 along c, with a mean of 4.53. Well below the gap and above the vibrations, the mean gives a refractive index of 2.129, and the birefringence is 0.055.", "Born charges in e, as means over directions: Nd +3.97 (principal values +3.66, +3.92 and +4.33), Sc +4.00, O1 −2.68 (principal values −3.14, −2.89 and −2.00), O2 −2.65 (principal values −3.29, −2.47 and −2.17).", "Static permittivity, with the ions free and the cell held: 21.4 along a, 23.2 along b and 24.8 along c, with a mean of 23.1. Of the 18.6 that the ions add to the mean, 3.45 comes from the vibration at 173 cm⁻¹ (kinetic energy 54% O, 30% Nd and 15% Sc), 3.29 from that at 153 cm⁻¹ (64% O, 22% Nd and 14% Sc) and 1.89 from that at 200 cm⁻¹ (39% O, 36% Nd and 25% Sc). The lowest vibration that adds 0.1 or more is at 107 cm⁻¹ (82% Nd and 13% Sc), and adds 0.19. The polar vibrations' mean frequency, weighted by what each adds and taken over inverse squares, is 211 cm⁻¹.", "Optical vibrations at Γ, without the longitudinal shift, run from 93 to 678 cm⁻¹, and number 57. The lowest one's kinetic energy is 82% Nd and 13% O, and the highest one's 100% O. With the field that a long polar wave brings, the polar vibrations reach 671 cm⁻¹ at most, so the highest frequency is still the 678 of one that isn't polar."]}, "run_times": {"this_calculation": ["Our DFT code, r²SCAN+D3 DFPT Γ-point phonons, permittivity and Born charges with their ground state (20 atoms, 36 k-points, 144-point k-mesh for the field's response in a reduced basis): 3.2 min on 16 vCPUs (AMD EPYC)."]}}